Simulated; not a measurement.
{"formula": "BeTe", "space_group": "F-43m", "property": "the electronic and static permittivities, Born charges and optical vibrations at Γ", "method": {"name": "the dielectric response, starting from the crystal as relaxed in PBEsol", "program": "our DFT code", "run_in": "PBEsol", "as_run": ["Our DFT code calculated the response to a field and the vibrations at Γ by perturbation theory in PBEsol, for the relaxed crystal. The k-mesh may be coarse for the vibrations. It wasn't refined further, since a small error in their forces would change the static permittivity by under 4%."], "by_quantity": ["birefringence: PBEsol, of the electrons alone, at long wavelengths; in size", "refractive index: PBEsol, of the electrons alone, at long wavelengths"], "in_general": "Perturbation theory gives the electronic permittivity and, except in most magnets, the Born charges. Where it can't take the ground state's functional, another stands in. Harmonic vibrations give the ions' part. Against measurements, r²SCAN's electronic permittivity was typically 5% off (HSE06's 2%), at worst 31% high or 66% low, and the top frequency 3%. Across 120 crystals, r²SCAN's static permittivity was typically 4% off below 20, and 21% above. Our DFT code gives the electrons' response and force constants. A repeat uses VASP. Our own scripts take slopes where runs give only forces or Berry phases, impose symmetry and sum rules, find the modes, and apply Gonze and Lee's formulas."}, "caution": "Some of these results are doubtful; see the notes after them.", "values": {"electronic_permittivity": 7.53, "static_permittivity": 8.6, "refractive_index": 2.745, "birefringence": 0, "lowest_optical_vibration_at_Γ_in_cm⁻¹": 470, "highest_vibration_at_Γ_without_the_longitudinal_shift_in_cm⁻¹": 470, "highest_vibration_at_Γ_with_the_longitudinal_shift_in_cm⁻¹": 501}, "structure": {"cell": {"a": 5.606}, "sites": [["Be", "4a", 0, 0, 0], ["Te", "4c", 0.25, 0.25, 0.25]], "relaxed_in": "PBEsol", "starting_structure": "a calculated one from the Materials Project"}, "notes_on_the_results": {"notes": ["Our DFT code calculated the response to a field and the vibrations at Γ by perturbation theory in PBEsol, for the relaxed crystal. The k-mesh may be coarse for the vibrations. It wasn't refined further, since a small error in their forces would change the static permittivity by under 4%.", "Electronic permittivity ε∞, with the ions held: 7.53. Well below the gap and above the vibrations, the mean gives a refractive index of 2.745.", "Born charges in e, as means over directions: Be +1.31, Te −1.31.", "Static permittivity, with the ions free and the cell held: 8.56. The ions' part comes from the vibration at 470 cm⁻¹, whose kinetic energy is 93% Be.", "Optical vibrations at Γ, without the longitudinal shift, in cm⁻¹: 470* (×3). Those marked * are infrared-active. With the field that a long polar wave brings, the highest frequency in any direction is 501 cm⁻¹."]}, "run_times": {"this_calculation": ["Our DFT code, PBEsol DFPT Γ-point phonons, permittivity and Born charges with their ground state (2 atoms, 6×6×6 k-mesh, 6×6×6 k-mesh for the field's response in a reduced basis): 29 s on 4 vCPUs (Intel Xeon)."]}}